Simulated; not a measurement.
{"formula": "Rb2ScPu3O12", "space_group": "C2", "property": "band gap", "method": {"name": "HSE06, without phonons or spin–orbit coupling", "program": "dft", "known_error": "We have no test on such magnets, and in our tests on four magnetic dioxides of actinides HSE06 missed the measured gap by 0.3 eV on average."}, "notes": ["The least direct gap is taken within one spin.", "Spin–orbit coupling, which is left out, splits a partly filled f shell, and may change this gap markedly.", "Coordinates of k are in the reciprocal axes of the conventional cell.", "The remaining notes are on the crystal's structure and ground state.", "A partly filled 5f shell has several states in r²SCAN, and a calculation can end in one that is up to 0.1 eV per atom above the lowest, with another gap and another ranking of the magnetic orders. An order of the 5f electrons can distort a crystal far more here than it really does: in our tests it strained a cubic one by 3.5%.", "r²SCAN puts the filled 5f levels of plutonium too high and the empty ones too low, so the real gap may be much wider than r²SCAN's, as it was by 1.5 to 2 eV in our tests of three dioxides.", "r²SCAN can choose the wrong magnetic order, or give one to a crystal that really has none."], "caution": "The crystal's structure or ground state is in some doubt; see the notes after the results.", "values": {"band_gap_eV": 2.33, "gap_type": "indirect", "valence_top_at": "Γ", "conduction_bottom_at": "zone-boundary point k = (1, 0, −0.5)", "least_direct_gap_eV": 2.37, "least_direct_gap_at": "Γ", "band_gap_with_spin_orbit_eV": null}, "structure": {"cell": {"a": 12.705, "b": 7.856, "c": 7.562, "beta": 122}, "sites": [["Rb", "4c", 0.1481, 0, 0.3966], ["Sc", "2a", 0, 0.5603, 0], ["Pu", "2b", 0, 0.5642, 0.5], ["Pu", "4c", 0.2495, 0.312, 0.9995], ["O", "4c", 0.062, 0.5679, 0.3124], ["O", "4c", 0.1234, 0.7484, 0.6698], ["O", "4c", 0.1266, 0.3845, 0.6711], ["O", "4c", 0.1309, 0.7545, 0.0662], ["O", "4c", 0.1321, 0.3707, 0.0686], ["O", "4c", 0.1809, 0.0616, 0.9305]], "relaxed_in": "r²SCAN", "starting_structure": "a calculated one from the Alexandria database"}, "ground_state": {"method": "r²SCAN", "program": "dft", "energy_above_hull_meV_per_atom": 78, "band_gap_eV": 0.87, "band_gap_with_spin_orbit_eV": 0.67, "magnetic_order": "ferromagnetic", "kind_of_order_is_decided_in_this_method": false}, "notes_on_the_results": {"notes": ["Both edges belong to the majority spin.", "HSE06 with spin–orbit coupling isn't set up here for magnets. The change that the coupling makes in r²SCAN would leave a gap of 2.12 eV, but what it does to this partly filled shell there needn't hold in HSE06.", "The remaining notes are on the crystal's structure and ground state.", "The crystal's relaxation began in space group R-3m with 18 atoms in the primitive cell, and didn't keep that symmetry.", "The ground state's moments on plutonium are the spins alone, without the orbital moments that spin–orbit coupling brings. The real moments on plutonium, and their order, may be quite different, or they may vanish.", "The magnetic order is undecided, since an order that lay near or below parallel spins in rougher runs has no final run on this structure."]}, "run_times": {"this_property": ["HSE06 single point with band energies, 2 runs (18 atoms, 3×3×3 k-mesh, bands at 9 k-points, spin-polarised): 14 min each on 16 vCPUs (Intel Xeon).", "PBEsol+U single point, 2 runs (18 atoms, 2×2×2 k-mesh, spin-polarised): 26 to 34 s each on 4 vCPUs (Intel Xeon).", "PBEsol+U search for the lowest filling of the orbitals (18 atoms, 2×2×2 k-mesh, spin-polarised, light settings): 1.7 min on 4 vCPUs (Intel Xeon).", "Together these used 7.6 vCPU-hours."]}}